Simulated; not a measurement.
{"material": "amorphous SiO₂/largely crystalline HfO₂ with an oxide layer of 75% Ti and 25% Yb", "family": "dipole layers between amorphous silica and largely crystalline hafnia", "design": {"dopant": "Ti", "codopant": "Yb", "share": 25}, "added_cations_1e14_per_cm2": {"Ti": 5.44, "Yb": 1.81}, "method": "Learned potentials made this structure. NEP89 quenched the two films, and PET-MAD relaxed them, and then, with every mass set to 25 u, melted the middle of the stack at 5000 K, held it at 3200 K for 4.5 ps, cooled it to 1400 K in 9 ps and then to 100 K, and relaxed it. r²SCAN in VASP at 420 eV (PAW, Γ point, dipole correction) then relaxed it for up to 12 steps, towards 0.12 eV/Å. Atoms tagged 0 stayed where the potentials put them, and those tagged 2 moved as one body. A threshold shift is the vacuum step of a blank, which is the same stack with a layer of HfO₂, less this stack's. The learned potential is poor for open 4f shells, so it melted Lu in place of Yb, and only the DFT relaxation tells the two apart. There Yb is trivalent, with its 4f electrons held in the core, so their levels are left out of the gap. Our DFT code has no PAW file of Eu, Gd or Yb with 4f in the core, so VASP calculated these cells. The undoped ones are our DFT code's.", "check_against_measurements": "This method missed its check: for six elements, differences between mean shifts were 0.32 V off, where 0.25 was allowed and predicting no change gives 0.44. That supports a large change's direction, and not its size. The other quantities are unchecked. Measured with Ti alone, in other stacks: about +0.25 V for 1 nm of its oxide (Maeng et al., Applied Physics Letters 96, 082905, 2010). No measured shift was compared for Yb.", "limits": "There is no silicon channel, gate metal or fixed charge, and the layer was put at the interface by hand. The potentials have no explicit long-range electrostatics. PET-MAD's energies favour large dipoles more than r²SCAN's do, so it probably exaggerates differences between layers. The slab's free faces can set its gap. The melt's height is fixed by an assumed volume for each oxide, which the added thickness mostly repeats.", "note": "This is one small glass. Its step scatters from glass to glass by 0.6 to 1.2 V, depending on the layer, so only the mean of many is a prediction. A state's shares are of its weight inside VASP's PAW spheres, and another division would give other shares.", "zero_of_the_shifts": "The blank only adds HfO₂ to HfO₂, which should shift nothing, yet its vacuum step lies 0.26 ± 0.05 V from that of the stack with no layer, for an unknown cause. So the zero of these shifts is unsure by about that much, and those from the blank were mostly more negative than the measured ones. This layer's mean shift is negative from the blank and positive from the stack with no layer, so the calculation doesn't show which way it moves a threshold.", "threshold_shift_of_all_cells_V": {"mean": -0.087, "standard_error": 0.07, "cells": 126, "mean_from_the_stack_with_no_layer": 0.182}, "r2SCAN": {"vacuum_step_hafnia_less_silica_eV": -1.274, "slab_gap_eV": 3.232, "highest_filled_state_shares": {"O": 0.92, "Si": 0.0, "Hf": 0.05, "Ti": 0.03, "Yb": 0.0}, "lowest_empty_state_shares": {"O": 0.07, "Si": 0.0, "Hf": 0.05, "Ti": 0.87, "Yb": 0.0}, "threshold_shift_V": -0.016, "largest_force_left_eV_per_angstrom": 0.105, "dopants": {"Ti": {"effective_coordination_number": 4.57, "oxygen_bond_angstrom": 1.887, "share_of_its_oxygens_on_Si": 0.24, "share_of_its_oxygens_on_Hf": 0.64}, "Yb": {"effective_coordination_number": 6.16, "oxygen_bond_angstrom": 2.261, "share_of_its_oxygens_on_Si": 0.08, "share_of_its_oxygens_on_Hf": 0.62}}, "Si_O_Si_bridges": 43, "oxygens_on_one_Si": 10, "O_O_bonds": 0}, "structure_from_the_learned_potentials": {"cell_angstrom": [10.5, 10.5, 29.0], "elements": "O O O Si O Si Si Si Si O O O Si O O Si O O Si O Si O O Si O Si O Si O Si O O O O O Si O O Si O Si O O O O O O Si O O O O O O O Si O Si Si Si Si O Si O O O O O Si O O O O Hf O Hf Hf O O O O O O O O O Hf Hf O O O Hf O Hf O O O O Hf O Hf O O O Hf O Hf Hf O O O O Hf Hf Hf O Hf Hf O Hf O O O Hf Hf Hf O O O Hf O Hf O O O O O O O O Hf O O O Ti Ti O Ti O Ti O O Yb O O O Yb O O O Ti O O O Ti O O", "tags": "10100111100101111100001100001000111111010101001000010001111010110101010022122122122221112121112222212211211121221221111211112212122111212111122211111111111111111111111", "positions_angstrom": [[2.918, 5.349, 10.214], [8.64, 5.703, 7.642], [2.143, 9.769, 9.26], [5.654, 4.928, 6.833], [6.681, 10.021, 8.942], [6.07, 0.988, 9.208], [0.846, 4.044, 12.075], [2.537, 6.318, 11.477], [1.622, 4.815, 9.349], [6.353, 4.644, 8.279], [8.553, 8.902, 7.524], [1.658, 2.659, 12.317], [1.719, 0.686, 8.623], [9.368, 2.183, 10.959], [7.119, 9.289, 15.5], [9.352, 0.568, 11.227], [4.165, 9.565, 15.29], [0.346, 0.293, 11.821], [2.967, 1.622, 6.054], [2.766, 3.223, 5.743], [8.082, 9.222, 9.022], [2.188, 3.916, 8.112], [8.09, 7.955, 10.101], [1.622, 1.246, 11.526], [8.873, 7.211, 5.495], [7.969, 4.474, 8.489], [9.904, 9.843, 5.483], [2.728, 4.519, 6.697], [10.072, 4.007, 13.036], [0.227, 0.651, 6.024], [0.451, 7.987, 6.865], [4.494, 1.259, 5.561], [1.658, 0.333, 15.045], [9.104, 10.253, 9.837], [8.267, 4.37, 10.047], [2.727, 8.307, 9.494], [1.591, 1.614, 9.932], [7.647, 8.494, 12.82], [8.563, 2.838, 6.101], [2.952, 0.435, 11.994], [8.208, 5.837, 6.072], [7.094, 1.994, 9.876], [2.876, 1.287, 7.648], [4.835, 0.795, 10.257], [8.455, 3.114, 7.715], [5.592, 3.574, 5.967], [1.698, 5.405, 12.519], [9.53, 8.482, 6.311], [0.432, 0.506, 7.64], [6.58, 5.996, 6.024], [1.726, 0.815, 5.362], [1.866, 7.61, 10.718], [4.114, 5.325, 6.958], [0.811, 6.047, 8.651], [7.326, 1.817, 5.686], [7.73, 7.399, 11.644], [5.136, 9.362, 12.198], [4.534, 0.392, 11.791], [4.876, 7.864, 11.494], [1.43, 6.865, 7.399], [7.964, 2.967, 10.815], [1.761, 5.754, 6.248], [3.149, 0.244, 15.657], [0.629, 4.2, 10.459], [8.563, 4.352, 5.416], [3.804, 6.923, 12.315], [5.712, 1.647, 7.8], [4.253, 8.281, 10.055], [5.797, 2.002, 6.229], [6.169, 6.956, 11.394], [2.737, 7.598, 8.029], [9.898, 2.016, 5.72], [8.194, 3.123, 21.824], [9.668, 10.122, 23.209], [7.204, 1.319, 14.81], [9.67, 3.122, 23.209], [1.831, 8.372, 22.106], [6.726, 8.306, 19.974], [0.464, 4.87, 23.577], [2.944, 6.622, 21.821], [5.813, 3.142, 18.186], [5.665, 6.624, 21.627], [8.523, 1.374, 23.638], [3.272, 4.872, 23.636], [8.192, 6.626, 21.825], [1.725, 1.302, 20.059], [4.74, 2.801, 19.792], [3.027, 5.225, 18.352], [0.463, 8.373, 23.58], [2.65, 10.17, 17.182], [5.664, 10.123, 21.628], [5.918, 10.13, 19.308], [4.602, 5.287, 19.45], [7.05, 7.34, 15.978], [0.417, 3.122, 21.621], [5.712, 1.372, 23.584], [2.946, 3.123, 21.821], [8.523, 8.375, 23.638], [4.418, 3.121, 23.211], [5.443, 7.222, 17.361], [7.081, 1.374, 22.113], [3.27, 1.373, 23.634], [0.051, 6.61, 17.584], [3.541, 4.593, 16.471], [7.082, 4.873, 22.111], [7.075, 3.218, 12.106], [6.29, 6.469, 19.244], [9.528, 10.116, 19.685], [0.415, 10.121, 21.622], [7.16, 4.769, 19.975], [0.415, 6.623, 21.622], [8.524, 4.875, 23.637], [6.881, 10.166, 13.578], [7.079, 8.374, 22.114], [1.833, 4.871, 22.106], [9.373, 1.728, 19.641], [0.624, 7.026, 19.44], [2.603, 10.168, 19.25], [5.594, 3.711, 15.482], [4.415, 10.122, 23.212], [0.506, 10.096, 18.391], [3.164, 3.139, 18.521], [1.513, 5.032, 19.743], [4.392, 5.384, 14.702], [1.832, 1.373, 22.105], [9.668, 6.623, 23.209], [1.836, 8.486, 20.073], [5.712, 4.872, 23.582], [9.443, 0.293, 15.929], [4.415, 6.621, 23.212], [5.667, 3.122, 21.627], [3.743, 8.17, 16.81], [4.728, 4.025, 13.207], [8.011, 2.206, 17.132], [3.27, 8.372, 23.633], [6.01, 6.442, 14.642], [0.463, 1.373, 23.577], [4.288, 9.039, 18.835], [9.456, 4.202, 18.428], [7.953, 10.103, 18.391], [7.903, 2.985, 18.978], [2.943, 10.123, 21.822], [8.192, 10.124, 21.825], [5.711, 8.372, 23.587], [6.118, 2.985, 13.624], [8.918, 5.215, 13.917], [3.336, 6.935, 15.348], [4.561, 3.012, 16.744], [0.552, 2.108, 17.048], [0.584, 0.394, 16.622], [3.796, 1.708, 15.771], [5.809, 0.431, 17.394], [9.151, 2.463, 15.365], [9.574, 8.15, 19.829], [4.242, 0.914, 19.687], [8.226, 0.413, 12.361], [0.656, 2.893, 19.143], [9.936, 4.43, 15.622], [6.709, 1.537, 20.019], [5.418, 1.159, 12.922], [7.424, 0.398, 16.669], [7.748, 3.951, 14.348], [7.677, 6.254, 17.684], [8.75, 6.556, 15.311], [9.356, 5.492, 17.007], [8.565, 6.186, 12.331], [2.477, 7.102, 18.039]]}, "structure_after_r2SCAN": {"cell_angstrom": [10.5, 10.5, 29.0], "elements": "O O O Si O Si Si Si Si O O O Si O O Si O O Si O Si O O Si O Si O Si O Si O O O O O Si O O Si O Si O O O O O O Si O O O O O O O Si O Si Si Si Si O Si O O O O O Si O O O O Hf O Hf Hf O O O O O O O O O Hf Hf O O O Hf O Hf O O O O Hf O Hf O O O Hf O Hf Hf O O O O Hf Hf Hf O Hf Hf O Hf O O O Hf Hf Hf O O O Hf O Hf O O O O O O O O Hf O O O Ti Ti O Ti O Ti O O Yb O O O Yb O O O Ti O O O Ti O O", "tags": "10100111100101111100001100001000111111010101001000010001111010110101010022122122122221112121112222212211211121221221111211112212122111212111122211111111111111111111111", "positions_angstrom": [[2.908, 5.346, 10.215], [8.64, 5.703, 7.642], [2.128, 9.768, 9.258], [5.654, 4.928, 6.833], [6.681, 10.021, 8.942], [6.061, 0.987, 9.199], [0.806, 4.05, 12.082], [2.508, 6.318, 11.462], [1.614, 4.809, 9.345], [6.353, 4.644, 8.279], [8.553, 8.902, 7.524], [1.633, 2.674, 12.312], [1.719, 0.686, 8.623], [9.417, 2.193, 10.838], [7.037, 9.575, 15.339], [9.376, 0.59, 11.159], [4.079, 9.887, 14.955], [0.341, 0.288, 11.791], [2.967, 1.622, 6.054], [2.766, 3.223, 5.743], [8.082, 9.222, 9.022], [2.188, 3.916, 8.112], [8.072, 7.96, 10.052], [1.602, 1.262, 11.521], [8.873, 7.211, 5.495], [7.969, 4.474, 8.489], [9.904, 9.843, 5.483], [2.728, 4.519, 6.697], [10.011, 3.992, 13.02], [0.227, 0.651, 6.024], [0.451, 7.987, 6.865], [4.494, 1.259, 5.561], [1.57, 0.671, 14.699], [9.126, 10.24, 9.802], [8.28, 4.38, 10.035], [2.708, 8.309, 9.49], [1.589, 1.625, 9.924], [7.607, 8.626, 12.749], [8.563, 2.838, 6.101], [2.925, 0.444, 11.968], [8.208, 5.837, 6.072], [7.068, 1.99, 9.899], [2.876, 1.287, 7.648], [4.777, 0.777, 10.174], [8.455, 3.114, 7.715], [5.592, 3.574, 5.967], [1.676, 5.415, 12.528], [9.53, 8.482, 6.311], [0.432, 0.506, 7.64], [6.58, 5.996, 6.024], [1.726, 0.815, 5.362], [1.845, 7.611, 10.715], [4.114, 5.325, 6.958], [0.811, 6.047, 8.651], [7.326, 1.817, 5.686], [7.724, 7.501, 11.604], [5.11, 9.418, 12.154], [4.495, 0.437, 11.721], [4.868, 7.903, 11.493], [1.43, 6.865, 7.399], [7.998, 2.964, 10.78], [1.761, 5.754, 6.248], [3.069, 0.58, 15.299], [0.618, 4.226, 10.467], [8.563, 4.352, 5.416], [3.792, 6.92, 12.307], [5.712, 1.647, 7.8], [4.228, 8.272, 10.057], [5.797, 2.002, 6.229], [6.17, 7.013, 11.398], [2.737, 7.598, 8.029], [9.898, 2.016, 5.72], [8.084, 3.532, 21.453], [9.558, 10.531, 22.838], [7.127, 1.602, 14.582], [9.56, 3.531, 22.838], [1.721, 8.781, 21.735], [6.604, 8.698, 19.626], [0.354, 5.279, 23.205], [2.834, 7.031, 21.45], [5.701, 3.508, 17.856], [5.555, 7.033, 21.256], [8.413, 1.783, 23.266], [3.162, 5.281, 23.264], [8.082, 7.034, 21.454], [1.616, 1.695, 19.703], [4.615, 3.229, 19.448], [2.892, 5.606, 17.962], [0.353, 8.782, 23.208], [2.568, 10.549, 16.836], [5.554, 10.532, 21.257], [5.811, 10.536, 18.99], [4.451, 5.638, 19.086], [6.932, 7.62, 15.713], [0.307, 3.531, 21.25], [5.602, 1.781, 23.213], [2.836, 3.532, 21.45], [8.413, 8.784, 23.267], [4.308, 3.53, 22.84], [5.319, 7.568, 17.074], [6.971, 1.783, 21.742], [3.16, 1.782, 23.263], [-0.051, 7.009, 17.278], [3.364, 4.905, 16.097], [6.973, 5.282, 21.74], [7.189, 3.249, 12.103], [6.127, 6.855, 18.938], [9.458, 10.524, 19.37], [0.305, 10.53, 21.251], [7.003, 5.152, 19.637], [0.305, 7.032, 21.251], [8.414, 5.284, 23.265], [6.838, 10.346, 13.439], [6.969, 8.783, 21.743], [1.723, 5.28, 21.735], [9.279, 2.116, 19.307], [0.545, 7.439, 19.11], [2.529, 10.571, 18.906], [5.491, 4.095, 15.249], [4.305, 10.531, 22.841], [0.431, 10.464, 18.064], [3.041, 3.516, 18.165], [1.418, 5.428, 19.383], [4.268, 5.684, 14.364], [1.722, 1.782, 21.734], [9.558, 7.032, 22.838], [1.754, 8.898, 19.726], [5.602, 5.281, 23.21], [9.36, 0.606, 15.617], [4.306, 7.03, 22.84], [5.557, 3.531, 21.256], [3.644, 8.525, 16.493], [4.707, 4.22, 12.947], [7.969, 2.579, 16.836], [3.16, 8.781, 23.262], [5.882, 6.735, 14.386], [0.353, 1.782, 23.206], [4.194, 9.451, 18.491], [9.342, 4.593, 18.194], [7.85, 10.513, 18.14], [7.789, 3.359, 18.662], [2.833, 10.532, 21.45], [8.082, 10.532, 21.454], [5.601, 8.781, 23.215], [6.065, 3.195, 13.517], [8.92, 5.445, 13.812], [3.264, 7.254, 15.089], [4.402, 3.341, 16.448], [0.446, 2.457, 16.709], [0.511, 0.724, 16.3], [3.741, 2.038, 15.37], [5.704, 0.834, 17.091], [9.166, 2.768, 15.052], [9.505, 8.569, 19.499], [4.141, 1.332, 19.348], [8.232, 0.517, 12.274], [0.548, 3.293, 18.816], [9.919, 4.763, 15.442], [6.607, 1.94, 19.686], [5.383, 1.281, 12.771], [7.355, 0.78, 16.414], [7.668, 4.274, 14.242], [7.545, 6.595, 17.417], [8.652, 6.855, 15.085], [9.243, 5.861, 16.778], [8.665, 6.334, 12.193], [2.375, 7.493, 17.726]]}, "run_times": ["melt and quench of 2 cells with the learned potential PET-MAD, 64 runs (167 atoms): 2,597 to 5,814 s each on 4 vCPUs (AMD EPYC, Intel Xeon).", "r²SCAN relaxation in VASP, 128 runs (167 atoms): 1,083 to 16,173 s each on 16 vCPUs (AMD EPYC, Intel Xeon).", "HSE06 single point in VASP, 4 runs (167 atoms): 1,856 to 2,210 s each on 16 vCPUs (AMD EPYC, Intel Xeon)."]}